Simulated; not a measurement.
{"formula": "Cs2LiPO4", "space_group": "Cmc2_1", "property": "band gap", "method": {"name": "HSE06, without phonons or spin–orbit coupling, but for the values that name the coupling", "program": "dft"}, "notes": ["Coordinates of k are in the reciprocal axes of the conventional cell."], "structure": {"cell": {"a": 5.831, "b": 12.094, "c": 8.043}, "sites": [["Cs", "4a", 0, 0.0746, 0], ["Cs", "4a", 0, 0.3962, 0.1411], ["Li", "4a", 0, 0.209, 0.4114], ["P", "4a", 0, 0.2957, 0.697], ["O", "4a", 0, 0.1705, 0.6522], ["O", "4a", 0, 0.358, 0.5282], ["O", "8b", 0.2177, 0.3253, 0.7976]], "relaxed_in": "r²SCAN", "starting_structure": "a calculated one from the Open Quantum Materials Database"}, "values": {"band_gap_eV": 6.3, "gap_type": "direct", "valence_top_at": "Γ", "conduction_bottom_at": "Γ", "least_direct_gap_eV": 6.3, "band_gap_with_spin_orbit_eV": 6.3}, "ground_state": {"method": "r²SCAN", "program": "dft", "energy_above_hull_meV_per_atom": 0, "band_gap_eV": 5.38, "magnetic_order": "none"}, "notes_on_the_results": {"notes": ["The valence bands are as high at the zone-boundary point k = (0, 1, 0), to within 0.01 eV.", "Spin–orbit coupling doesn't change the gap in r²SCAN on this structure, and so is taken not to change HSE06's."], "on_the_method": {"known_error": "In our tests on 19 crystals other than halides to which it gave over 6 eV, HSE06 missed the measured gap, mostly an edge of absorption, by 0.65 eV on average, and was usually too narrow."}}, "run_times": {"this_property": ["HSE06 single point (16 atoms, 32 k-points): 13 s on 16 vCPUs (AMD EPYC).", "r²SCAN+SOC single point with band energies (16 atoms, 45 k-points, with a search for the band edges over many further k-points): 50 s on 16 vCPUs (AMD EPYC).", "Together these used 17 vCPU-minutes.", "Of these, the runs added for a study of the band edges with spin–orbit coupling (methods run: r²SCAN+SOC) used 13 vCPU-minutes.", "A calculation may also rest on runs that weren't added for it."]}}